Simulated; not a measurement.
{"formula": "CaCuF4", "space_group": "I4/mcm", "property": "Raman spectrum", "method": {"name": "harmonic modes at Γ, from force constants by displacements in r²SCAN, and Raman tensors by perturbation theory in PBEsol, with Placzek's formula for a powder's areas at 532 nm and 300 K, off resonance", "program": "The DFT code, with our own scripts for the modes, their symmetries and their areas", "known_error": "In our tests on 11 magnets with a gap, ten of them with a U, half of 62 measured Raman lines were met within 1.2%, and nine in ten within 3.8%."}, "notes": ["Strongest means of largest area. Widths aren't calculated, and a narrow line may stand taller.", "At third order the DFT code takes a magnet only in a GGA without a U, whose gap is usually far too narrow, and the response may then be several times too large. So the lines' areas, the permittivity and any longitudinal frequency are unsettled, and nothing that rests on them counts as a value.", "Only a few kinds of bond are examined in naming a mode's motion, so it may also stretch others.", "Scattering by magnons is left out.", "The remaining notes are on the crystal's structure and ground state.", "r²SCAN can choose the wrong magnetic order, or give one to a crystal that really has none."], "caution": "Some of these results are doubtful; see the notes after them.", "values": {"lines_allowed_by_symmetry": 9, "strongest_line_cm-1": null, "strongest_line_percent_of_area": null, "strongest_line_efficiency_1e-9_per_cm_per_sr": null, "total_efficiency_1e-9_per_cm_per_sr": null, "lines": [{"frequency_cm-1": 105, "symmetry": "Eg", "area_percent_of_strongest": null, "kinetic_energy_and_motion": "F 99%; turns CuF₄ groups"}, {"frequency_cm-1": 201, "symmetry": "B1g", "area_percent_of_strongest": null, "kinetic_energy_and_motion": "F 100%; turns CuF₄ groups"}, {"frequency_cm-1": 248, "symmetry": "A1g", "area_percent_of_strongest": null, "kinetic_energy_and_motion": "F 100%; bends CuF₄ groups"}, {"frequency_cm-1": 249, "symmetry": "Eg", "area_percent_of_strongest": null, "kinetic_energy_and_motion": "F 95%; turns CuF₄ groups"}, {"frequency_cm-1": 255, "symmetry": "B2g", "area_percent_of_strongest": null, "kinetic_energy_and_motion": "F 100%; bends CuF₄ groups"}, {"frequency_cm-1": 266, "symmetry": "Eg", "area_percent_of_strongest": null, "kinetic_energy_and_motion": "Ca 94%"}, {"frequency_cm-1": 394, "symmetry": "Eg", "area_percent_of_strongest": null, "kinetic_energy_and_motion": "F 100%; stretches Cu–F antisymmetrically"}, {"frequency_cm-1": 501, "symmetry": "A1g", "area_percent_of_strongest": null, "kinetic_energy_and_motion": "F 100%; stretches Cu–F symmetrically"}, {"frequency_cm-1": 509, "symmetry": "B2g", "area_percent_of_strongest": null, "kinetic_energy_and_motion": "F 100%; stretches Cu–F symmetrically"}], "optical_modes_by_where_symmetry_allows_them": {"Raman": "2A1g + B1g + 2B2g + 4Eg", "infrared": "3A2u + 5Eu", "neither Raman nor infrared": "A1u + 2A2g + 3B1u + B2u"}, "mean_electronic_permittivity_in_PBEsol": null}, "structure": {"cell": {"a": 5.388, "c": 10.293}, "sites": [["Ca", "4a", 0, 0, 0.25], ["Cu", "4d", 0, 0.5, 0], ["F", "16l", 0.1787, 0.6787, 0.1278]], "relaxed_in": "r²SCAN", "starting_structure": "a measured one from the Crystallography Open Database"}, "ground_state": {"method": "r²SCAN", "program": "dft", "energy_above_hull_meV_per_atom": 0, "magnetic_order": "antiferromagnetic"}, "notes_on_the_results": {"notes": ["By the unsettled areas, the line of largest area, at 501 cm⁻¹ and of symmetry A1g, has an efficiency of 220 × 10⁻⁹ per cm and steradian, and 27% of the area of all the lines. Together, they have 805 × 10⁻⁹ per cm and steradian.", "The line at 105 cm⁻¹ is 71% as strong as the strongest, so the calculation's error could make them change places.", "In the vibration at 501 cm⁻¹, with the largest move of an atom taken as 0.1 Å, the first-order changes of length include +0.10 Å for Cu–F (1.89 Å long) and −0.06 Å for Ca–F (2.35 Å long).", "With a least direct gap of only 1.42 eV in PBEsol, the Raman strengths are rough, and in our test a gap of 1.2 eV gave ZnO the wrong strongest line. They grow fast as a gap narrows, so any error in the gap shows in them, and a laser of 2.33 eV that is near the real gap, or above it, gives other strengths, by resonance.", "A separate calculation of its harmonic spectrum, by frozen waves, found no imaginary mode at its own wavevectors.", "The remaining notes are on the crystal's structure and ground state.", "Without a U, the gap in r²SCAN of a compound with moments on an open d shell can be several times too narrow."]}, "run_times": {"this_property": ["r²SCAN finite-difference Γ-point phonons with their ground state (24 atoms, 75 k-points, spin-polarised): 99 s on 16 vCPUs (AMD EPYC).", "PBEsol single point, 2 runs (24 atoms, spin-polarised): 8 s (36 k-points) and 22 s (128 k-points) on 4 vCPUs (AMD EPYC).", "PBEsol DFPT Raman tensors and χ⁽²⁾ with their ground state (24 atoms, 75 k-points, 144-point k-mesh for the field's response in a reduced basis, spin-polarised): 17 min on 16 vCPUs (AMD EPYC).", "PBEsol single point with band energies, 2 runs (24 atoms, 128 k-points, spin-polarised): 14 s (bands at 27 k-points) and 17 s (bands at 44 k-points) on 16 vCPUs (AMD EPYC).", "Together these used 5.2 vCPU-hours."]}}